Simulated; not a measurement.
{"formula": "Sr2Ag6InGa", "space_group": "C2/m", "property": "relaxed structure and formation energy", "method": {"name": "r²SCAN", "program": "dft", "known_error": "On alloys and other crystals with few anions or none in our tests, it missed measured formation enthalpies by 0.05 eV per atom and volumes by 1.5% on average. Its competing phases and elements may have used any of our builds. Put on one zero, their energies agreed within 0.13 meV per atom in nine of ten, but about one magnetic run in fifty ended in another state."}, "notes": ["A learned potential took the relaxation's first steps, and DFT finished it. No distortion of lower symmetry was looked for, except any that an order of spins or orbitals brings, so the crystal may be unstable against one.", "The hull is built from a list of measured and predicted phases of these elements, in the same method. Most of those were relaxed by a learned potential and then loosely by DFT, which in a few left the potential's cell as it was.", "In our tests the cohesive energies of 22 transition metals missed by 0.4 eV per atom on average, and a compound carries its elements' errors in proportion.", "The states at the Fermi level are averaged over about 0.1 eV.", "A label such as Ag1 counts that element's sites, in the structure's order.", "The formation energy is relative to fcc Sr (ferromagnetic in r²SCAN, unlike the real metal; the moments lower that metal by about 8 meV per Sr atom), fcc Ag, tetragonal In and α-Ga.", "Our list of phases has no other structure of this formula, so none was compared."], "values": {"formation_energy_eV_per_atom": -0.189, "energy_above_hull_meV_per_atom": 103, "cohesive_energy_eV_per_atom": 2.79, "band_gap_eV": 0.0, "states_at_fermi_level_per_eV_per_atom": 0.31, "unenhanced_sommerfeld_coefficient_mJ_per_K2_per_mol_of_atoms": 0.73, "density_g_per_cm3": 6.77, "volume_Å3_per_atom": 24.7, "magnetic_order": "none", "dimensions_of_bonding": 3, "is_polar": false, "nearest_neighbours_Å": {"Ag–Ga": 2.59, "Ag–In": 2.75, "Sr–Ag": 3.36}, "neighbours": {"Sr": "11 Ag at 3.36 to 3.80 Å, 2 In at 3.73 Å and 2 Ga at 3.79 Å", "Ag1": "1 Ga at 2.70 Å, 6 Ag (2 at 2.81, 2 at 2.83 and 2 at 3.34 Å), 1 In at 2.84 Å and 3 Sr (2 at 3.38 and 1 at 3.50 Å)", "Ag2": "1 Ga at 2.59 Å, 1 In at 2.75 Å, 4 Ag at 2.81 to 2.89 Å and 4 Sr at 3.36 to 3.80 Å", "In": "6 Ag (4 at 2.75 and 2 at 2.84 Å) and 4 Sr at 3.73 Å", "Ga": "6 Ag (4 at 2.59 and 2 at 2.70 Å)"}, "lowest_mixture_of_other_formulas": [{"formula": "SrAg5", "space_group": "P6/mmm", "share_of_atoms": 0.6, "formation_energy_eV_per_atom": -0.181, "structure_is_from": "the Materials Project"}, {"formula": "SrGa2", "space_group": "P6/mmm", "share_of_atoms": 0.15, "formation_energy_eV_per_atom": -0.602, "structure_is_from": "the Materials Project"}, {"formula": "SrIn2", "space_group": "P6_3/mmc", "share_of_atoms": 0.15, "formation_energy_eV_per_atom": -0.621, "structure_is_from": "the Materials Project"}, {"formula": "Ag", "share_of_atoms": 0.1}], "energy_above_that_mixture_meV_per_atom": 103}, "structure": {"cell": {"a": 12.829, "b": 5.748, "c": 8.99, "beta": 131.83}, "sites": [["Sr", "4i", 0.2535, 0, 0.7971], ["Ag", "4i", 0.2517, 0, 0.4065], ["Ag", "8j", 0.0124, 0.2516, 0.2718], ["In", "2a", 0, 0, 0], ["Ga", "2d", 0, 0.5, 0.5]], "relaxed_in": "r²SCAN", "before_relaxation": {"source": "a calculated one from the Alexandria database", "space_group": "C2/m", "cell": {"a": 12.886, "b": 5.891, "c": 9.065, "beta": 132.33}, "sites": [["Sr", "4i", 0.2543, 0, 0.7924], ["Ag", "4i", 0.2517, 0, 0.4093], ["Ag", "8j", 0.0074, 0.2516, 0.2671], ["In", "2a", 0, 0, 0], ["Ga", "2d", 0, 0.5, 0.5]]}}, "notes_on_the_results": {"notes": ["No lower state came from starting with parallel spins."]}, "run_times": {"relaxation_and_ground_state": ["The learned potential PET-MAD, first guess at the structure, which DFT may not use (10 atoms): 11 s on 4 vCPUs (Intel Xeon).", "r²SCAN single point, 2 runs (10 atoms): 19 s (144 k-points, light settings) and 30 s (45 k-points, spin-polarised) on 4 vCPUs (Intel Xeon).", "r²SCAN single point, 3 runs (10 atoms): from 9 s (144 k-points, spin-polarised, light settings) to 17 s (360 k-points) on 16 vCPUs (Intel Xeon), summing to 39 s.", "r²SCAN relaxation (10 atoms, 160 k-points, 5 steps): 38 s on 16 vCPUs (Intel Xeon).", "r²SCAN single point with band energies (10 atoms, 180 k-points, bands at 242 k-points): 37 s on 16 vCPUs (Intel Xeon).", "Together these used 34 vCPU-minutes."]}}